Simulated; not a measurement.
{"material": "amorphous SiO₂/largely crystalline HfO₂ with an oxide layer of 75% Al and 25% Ce", "family": "dipole layers between amorphous silica and largely crystalline hafnia", "design": {"dopant": "Al", "codopant": "Ce", "share": 25}, "added_cations_1e14_per_cm2": {"Al": 5.44, "Ce": 1.81}, "method": "Learned potentials made this structure. NEP89 quenched the two films, and PET-MAD relaxed them, and then, with every mass set to 25 u, melted the middle of the stack at 5000 K, held it at 3200 K for 4.5 ps, cooled it to 1400 K in 9 ps and then to 100 K, and relaxed it. r²SCAN at 500 eV (PAW, Γ point, dipole correction) then relaxed it for up to 12 steps, towards 0.12 eV/Å. Atoms tagged 0 stayed where the potentials put them, and those tagged 2 moved as one body. The undoped stacks' and crystalline oxides' values were calculated beforehand in the DFT code, with the same PAW files. A threshold shift is the vacuum step of a blank, which is the same stack with a layer of HfO₂, less this stack's.", "check_against_measurements": "This method missed its check: for six elements, differences between mean shifts were 0.32 V off, where 0.25 was allowed and predicting no change gives 0.44. That supports a large change's direction, and not its size. The other quantities are unchecked. Measured with Al alone, in other stacks: +40 mV for each 10¹⁴/cm² (Suarez-Segovia et al., IEEE Electron Device Letters), and +0.12 V for 0.56 nm of its oxide (Zheng et al., IEEE Transactions on Electron Devices, 2022). No measured shift was compared for Ce.", "limits": "There is no silicon channel, gate metal or fixed charge, and the layer was put at the interface by hand. The potentials have no explicit long-range electrostatics. PET-MAD's energies favour large dipoles more than r²SCAN's do, so it probably exaggerates differences between layers. The slab's free faces can set its gap. The melt's height is fixed by an assumed volume for each oxide, which the added thickness mostly repeats.", "note": "This is one small glass. Its step scatters from glass to glass by 0.6 to 1.2 V, depending on the layer, so only the mean of many is a prediction. A state's shares are as the DFT code divides it among the atoms, and another division would give other shares.", "zero_of_the_shifts": "The blank only adds HfO₂ to HfO₂, which should shift nothing, yet its vacuum step lies 0.26 ± 0.05 V from that of the stack with no layer, for an unknown cause. So the zero of these shifts is unsure by about that much, and those from the blank were mostly more negative than the measured ones. This layer's mean shift is negative from the blank and positive from the stack with no layer, so the calculation doesn't show which way it moves a threshold.", "threshold_shift_of_all_cells_V": {"mean": -0.021, "standard_error": 0.073, "cells": 122, "mean_from_the_stack_with_no_layer": 0.248}, "r2SCAN": {"vacuum_step_hafnia_less_silica_eV": -1.429, "slab_gap_eV": 1.438, "highest_filled_state_shares": {"O": 0.95, "Si": 0.03, "Hf": 0.01, "Ce": 0.0, "Al": 0.01}, "lowest_empty_state_shares": {"O": 0.06, "Si": 0.0, "Hf": 0.0, "Ce": 0.94, "Al": 0.0}, "threshold_shift_V": -0.248, "largest_force_left_eV_per_angstrom": 0.086, "dopants": {"Al": {"effective_coordination_number": 3.79, "oxygen_bond_angstrom": 1.757, "share_of_its_oxygens_on_Si": 0.5, "share_of_its_oxygens_on_Hf": 0.45}, "Ce": {"effective_coordination_number": 4.87, "oxygen_bond_angstrom": 2.259, "share_of_its_oxygens_on_Si": 0.0, "share_of_its_oxygens_on_Hf": 1.0}}, "Si_O_Si_bridges": 41, "oxygens_on_one_Si": 14, "O_O_bonds": 0}, "structure_from_the_learned_potentials": {"cell_angstrom": [10.5, 10.5, 29.0], "elements": "O O O O Si O O Si Si Si O O Si O O O O Si Si O O O O O Si Si O Si O O O O O Si Si Si O Si Si Si Si O O O O O O Si O O O O O O O O O O Si Si Si O O Si O O Si O O O Si O O O Hf O O Hf O O O Hf O O Hf O Hf Hf O O O O Hf Hf Hf O O O Hf Hf O O O O O O O Hf Hf Hf Hf O O Hf Hf O O O O Hf O O Hf Hf O Hf O Hf O O O Hf O O O O O O Hf O O O O O O O O O Ce O Ce O O O O O O O Al Al Al Al O Al Al", "tags": "010010111110011101101110100110101000000001110010011010100001000001101110212112121222212221121112211222222211111112221111121121121212121222221211111111111111111111111", "positions_angstrom": [[6.782, 2.084, 7.579], [8.001, 7.965, 13.494], [2.41, 1.189, 8.377], [6.141, 0.869, 5.34], [0.841, 3.208, 11.583], [6.708, 7.78, 6.608], [3.919, 8.128, 10.994], [8.867, 5.117, 11.253], [9.296, 6.197, 9.159], [2.386, 8.66, 10.96], [0.342, 1.873, 12.397], [4.824, 8.987, 5.461], [7.979, 6.825, 7.026], [5.539, 2.305, 12.133], [4.775, 5.784, 10.233], [9.738, 6.544, 10.796], [10.348, 5.186, 8.261], [2.79, 2.14, 9.649], [7.119, 6.727, 13.069], [9.706, 1.882, 7.982], [2.016, 9.826, 12.002], [4.022, 5.997, 12.816], [8.178, 5.148, 9.768], [5.014, 4.557, 7.777], [5.037, 1.045, 11.221], [10.426, 5.354, 6.646], [1.465, 5.712, 6.194], [9.4, 1.2, 11.985], [2.094, 9.195, 9.455], [2.702, 5.34, 8.472], [1.367, 2.71, 10.146], [10.083, 3.88, 6.09], [8.136, 2.098, 12.328], [9.359, 0.531, 8.816], [7.016, 2.098, 5.967], [4.957, 0.007, 6.068], [5.346, 5.989, 5.518], [6.513, 0.741, 8.436], [1.21, 9.049, 8.1], [5.143, 7.518, 6.128], [9.977, 2.309, 6.436], [6.095, 7.242, 11.954], [6.366, 9.215, 16.132], [8.993, 9.552, 15.845], [9.336, 6.486, 6.151], [7.905, 10.429, 8.455], [3.513, 1.188, 10.714], [2.366, 6.455, 7.345], [0.948, 1.643, 6.101], [5.073, 10.254, 12.149], [6.036, 1.003, 9.936], [7.331, 5.355, 7.215], [9.541, 10.424, 12.998], [8.602, 1.874, 5.627], [3.823, 3.383, 9.585], [1.222, 7.476, 7.89], [6.362, 3.542, 5.566], [3.753, 7.246, 6.991], [2.174, 0.802, 6.781], [4.623, 6.788, 11.496], [5.979, 4.816, 6.496], [10.334, 9.829, 8.375], [5.356, 10.391, 7.665], [4.13, 4.898, 9.093], [1.809, 9.721, 6.752], [10.365, 5.66, 13.384], [6.76, 2.17, 13.218], [3.577, 0.885, 5.96], [9.432, 0.796, 10.419], [7.874, 5.429, 12.445], [7.725, 9.502, 16.899], [8.545, 7.534, 8.346], [7.641, 5.609, 21.834], [0.165, 8.576, 17.876], [2.389, 6.728, 22.13], [9.66, 7.171, 19.906], [10.402, 6.542, 16.205], [9.391, 1.477, 22.132], [8.224, 2.94, 18.192], [7.639, 8.135, 21.642], [9.191, 10.201, 20.024], [4.139, 4.145, 23.23], [4.131, 2.888, 21.647], [5.889, 8.101, 23.593], [2.389, 1.48, 22.132], [4.178, 0.606, 15.141], [5.891, 6.727, 22.125], [4.138, 9.394, 23.228], [2.392, 5.294, 23.66], [0.13, 1.432, 17.332], [2.618, 10.166, 17.468], [0.636, 8.135, 21.644], [7.321, 9.622, 19.788], [9.901, 3.275, 17.254], [4.107, 2.4, 16.08], [5.892, 5.293, 23.654], [0.637, 2.886, 21.649], [5.988, 0.734, 20.016], [4.391, 9.577, 16.549], [5.89, 1.477, 22.13], [9.39, 2.85, 23.602], [2.387, 8.102, 23.6], [5.889, 0.041, 23.657], [2.39, 0.043, 23.658], [4.139, 0.362, 21.838], [7.639, 2.885, 21.646], [5.07, 9.048, 18.614], [3.572, 3.586, 19.534], [6.481, 2.07, 18.381], [9.341, 6.662, 17.928], [3.704, 10.471, 19.371], [7.888, 8.367, 18.117], [4.713, 1.004, 17.711], [0.639, 9.39, 23.229], [7.64, 9.39, 23.227], [9.39, 0.04, 23.659], [7.569, 5.847, 17.356], [3.749, 7.608, 16.703], [0.008, 4.914, 18.26], [6.872, 4.582, 15.75], [5.99, 2.911, 16.557], [7.64, 0.36, 21.84], [0.234, 8.97, 19.827], [4.401, 6.795, 14.905], [9.389, 8.098, 23.596], [0.753, 10.213, 16.727], [2.772, 1.705, 19.935], [7.641, 4.143, 23.227], [3.144, 5.52, 19.044], [9.388, 5.292, 23.656], [3.736, 3.483, 14.534], [0.64, 4.142, 23.233], [2.165, 9.42, 19.933], [5.888, 2.853, 23.598], [4.546, 8.728, 14.474], [0.64, 0.359, 21.839], [0.642, 5.607, 21.84], [2.388, 2.852, 23.604], [9.391, 6.726, 22.127], [4.131, 8.137, 21.644], [6.085, 6.855, 20.056], [4.138, 5.611, 21.839], [5.448, 3.574, 19.229], [7.539, 0.252, 17.938], [8.91, 4.203, 15.674], [6.379, 6.197, 14.426], [3.015, 3.326, 17.562], [5.027, 5.445, 16.393], [5.415, 6.691, 18.26], [0.901, 4.069, 15.849], [2.06, 5.44, 17.051], [6.645, 0.791, 14.064], [1.606, 7.313, 11.377], [1.189, 10.446, 14.878], [2.6, 5.89, 14.849], [6.774, 3.489, 14.111], [9.919, 3.937, 11.3], [1.924, 4.06, 12.348], [0.895, 9.997, 13.252], [10.262, 5.211, 15.025], [9.112, 9.071, 14.109], [5.193, 10.292, 13.856], [0.154, 8.364, 13.531], [2.962, 4.676, 13.543], [0.298, 7.003, 12.417]]}, "structure_after_r2SCAN": {"cell_angstrom": [10.5, 10.5, 29.0], "elements": "O O O O Si O O Si Si Si O O Si O O O O Si Si O O O O O Si Si O Si O O O O O Si Si Si O Si Si Si Si O O O O O O Si O O O O O O O O O O Si Si Si O O Si O O Si O O O Si O O O Hf O O Hf O O O Hf O O Hf O Hf Hf O O O O Hf Hf Hf O O O Hf Hf O O O O O O O Hf Hf Hf Hf O O Hf Hf O O O O Hf O O Hf Hf O Hf O Hf O O O Hf O O O O O O Hf O O O O O O O O O Ce O Ce O O O O O O O Al Al Al Al O Al Al", "tags": "010010111110011101101110100110101000000001110010011010100001000001101110212112121222212221121112211222222211111112221111121121121212121222221211111111111111111111111", "positions_angstrom": [[6.782, 2.084, 7.579], [8.067, 7.947, 13.46], [2.41, 1.189, 8.377], [6.141, 0.869, 5.34], [0.871, 3.21, 11.57], [6.708, 7.78, 6.608], [3.968, 8.141, 10.955], [8.908, 5.125, 11.249], [9.304, 6.202, 9.154], [2.433, 8.665, 10.929], [0.368, 1.879, 12.388], [4.824, 8.987, 5.461], [7.979, 6.825, 7.026], [5.55, 2.305, 12.149], [4.802, 5.79, 10.209], [9.767, 6.559, 10.781], [10.348, 5.186, 8.261], [2.803, 2.136, 9.644], [7.163, 6.725, 13.042], [9.706, 1.882, 7.982], [2.065, 9.824, 11.977], [4.064, 6.018, 12.78], [8.195, 5.153, 9.777], [5.014, 4.557, 7.777], [5.06, 1.058, 11.21], [10.426, 5.354, 6.646], [1.465, 5.712, 6.194], [9.429, 1.207, 11.972], [2.121, 9.201, 9.434], [2.702, 5.34, 8.472], [1.38, 2.701, 10.137], [10.083, 3.88, 6.09], [8.165, 2.108, 12.306], [9.359, 0.531, 8.816], [7.016, 2.098, 5.967], [4.957, 0.007, 6.068], [5.346, 5.989, 5.518], [6.513, 0.741, 8.436], [1.21, 9.049, 8.1], [5.143, 7.518, 6.128], [9.977, 2.309, 6.436], [6.148, 7.242, 11.919], [6.408, 9.173, 16.112], [9.04, 9.572, 15.795], [9.336, 6.486, 6.151], [7.905, 10.429, 8.455], [3.533, 1.193, 10.713], [2.366, 6.455, 7.345], [0.948, 1.643, 6.101], [5.137, 10.247, 12.104], [6.052, 1.05, 9.927], [7.331, 5.355, 7.215], [9.578, 10.426, 12.971], [8.602, 1.874, 5.627], [3.825, 3.386, 9.588], [1.222, 7.476, 7.89], [6.362, 3.542, 5.566], [3.753, 7.246, 6.991], [2.174, 0.802, 6.781], [4.671, 6.802, 11.462], [5.979, 4.816, 6.496], [10.334, 9.829, 8.375], [5.356, 10.391, 7.665], [4.13, 4.898, 9.093], [1.809, 9.721, 6.752], [10.422, 5.678, 13.328], [6.798, 2.169, 13.205], [3.577, 0.885, 5.96], [9.454, 0.793, 10.413], [7.915, 5.417, 12.446], [7.774, 9.516, 16.85], [8.545, 7.534, 8.346], [7.722, 5.665, 21.777], [0.235, 8.605, 17.814], [2.47, 6.784, 22.074], [9.742, 7.202, 19.848], [10.438, 6.574, 16.152], [9.472, 1.533, 22.075], [8.234, 3.003, 18.036], [7.72, 8.192, 21.585], [9.263, 10.23, 19.96], [4.22, 4.201, 23.174], [4.212, 2.944, 21.59], [5.971, 8.157, 23.536], [2.47, 1.536, 22.075], [4.228, 0.626, 15.071], [5.973, 6.783, 22.068], [4.22, 9.45, 23.172], [2.473, 5.35, 23.603], [0.188, 1.47, 17.286], [2.66, 10.221, 17.412], [0.718, 8.191, 21.587], [7.397, 9.638, 19.746], [9.954, 3.31, 17.179], [4.116, 2.402, 16.037], [5.974, 5.349, 23.597], [0.719, 2.942, 21.592], [6.075, 0.755, 19.96], [4.428, 9.595, 16.487], [5.972, 1.533, 22.073], [9.472, 2.906, 23.545], [2.468, 8.158, 23.543], [5.971, 0.097, 23.6], [2.472, 0.099, 23.601], [4.22, 0.418, 21.781], [7.72, 2.941, 21.589], [5.097, 9.073, 18.545], [3.641, 3.627, 19.503], [6.522, 2.078, 18.298], [9.391, 6.694, 17.874], [3.757, 10.504, 19.309], [7.976, 8.408, 18.078], [4.768, 1.019, 17.639], [0.721, 9.446, 23.172], [7.722, 9.446, 23.17], [9.472, 0.096, 23.602], [7.599, 5.907, 17.32], [3.771, 7.638, 16.645], [0.076, 4.937, 18.198], [6.909, 4.594, 15.723], [5.972, 2.96, 16.516], [7.722, 0.416, 21.783], [0.307, 8.998, 19.76], [4.433, 6.818, 14.86], [9.47, 8.155, 23.54], [0.793, 10.249, 16.668], [2.847, 1.743, 19.882], [7.723, 4.199, 23.17], [3.254, 5.572, 18.971], [9.47, 5.348, 23.599], [3.766, 3.56, 14.545], [0.722, 4.198, 23.176], [2.24, 9.431, 19.868], [5.97, 2.909, 23.541], [4.598, 8.74, 14.418], [0.722, 0.415, 21.782], [0.723, 5.663, 21.783], [2.47, 2.908, 23.547], [9.473, 6.782, 22.07], [4.212, 8.193, 21.587], [6.186, 6.976, 20.0], [4.22, 5.667, 21.782], [5.5, 3.58, 19.184], [7.582, 0.28, 17.865], [8.951, 4.257, 15.608], [6.415, 6.206, 14.395], [3.052, 3.368, 17.533], [5.058, 5.498, 16.366], [5.466, 6.742, 18.21], [0.946, 4.098, 15.782], [2.126, 5.453, 16.994], [6.701, 0.78, 14.037], [1.653, 7.315, 11.336], [1.254, 10.472, 14.832], [2.611, 5.945, 14.792], [6.817, 3.484, 14.101], [9.956, 3.944, 11.286], [1.969, 4.05, 12.327], [0.939, 10.012, 13.215], [10.306, 5.253, 14.971], [9.157, 9.072, 14.07], [5.24, 10.302, 13.806], [0.208, 8.379, 13.501], [2.991, 4.712, 13.505], [0.345, 7.026, 12.376]]}, "run_times": ["melt and quench of 2 cells with the learned potential PET-MAD, 64 runs (165 atoms): 2,062 to 5,563 s each on 4 vCPUs (AMD EPYC, Intel Xeon).", "r²SCAN relaxation, 128 runs (165 atoms): 349 to 7,947 s each on 16 vCPUs (AMD EPYC, Intel Xeon).", "HSE06 single point, 4 runs (165 atoms): 695 to 924 s each on 16 vCPUs (AMD EPYC)."]}